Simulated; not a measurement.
{"formula": "BaMg2BiSb", "space_group": "P3m1", "property": "lattice thermal conductivity", "of": {"temperature_K": 600}, "method": {"name": "the phonons' Boltzmann equation with three-phonon, four-phonon and isotope scattering, and wave-like tunnelling between branches, on forces from r²SCAN+rVV10", "program": "The DFT code, phono3py 4.13 and FourPhonon 1.3, with our own scripts for the force constants", "known_error": "In our test of r²SCAN near 300 K on 44 crystals that are bonded in three dimensions, it lay typically 13% above single crystals' measured values and 50% above polycrystals', and one in ten was off by a factor of 2."}, "notes": ["Bi and Sb are ordered here on sites with like surroundings, over which a real sample may mix them at random. The conductivity is the ordered model's. Scattering by disorder is left out, so the disordered alloy's may be several times lower, above all where it mixes unlike masses.", "The conductivity is a mean over directions, for the perfect lattice as it is at 0 K, whether or not that survives to this temperature.", "The force constants were fitted to the forces in 166 randomly displaced supercells, with Born charges found by perturbation theory with r²SCAN.", "The strongest bonds set the cubic forces' share, which says little of a loosely held atom.", "The carriers' medians are weighted by the heat that each mode carries, and that of the free path needn't be the product of the other two. These medians follow whichever modes still carry the heat, so more scattering can raise them.", "Branches are counted from the lowest at each wavevector.", "The phonons' mesh has 2,601 wavevectors, and a listed mode's share of the heat is that of all its equivalent wavevectors together. The modes nearest Γ also stand for the longer waves that the mesh misses, so their shares, and those of the lowest frequencies, depend on the mesh. The four-phonon rates are sampled at random, so the lifetime and share of a mode that is scattered mostly that way can be far off.", "Tunnelling between branches is in the conductivity, and is left out of the shares of the heat and of the medians.", "Wavevectors q are in the reciprocal axes of the conventional cell.", "The vibrations are calculated without spin–orbit coupling, which can shift them with such heavy atoms.", "The remaining notes are on the crystal's structure and ground state.", "Without spin–orbit coupling, the gap in r²SCAN+rVV10 of a compound of Pb, Bi or Po can be far wider than the real one, as it is in PbTe and Bi₂Te₃.", "With spin–orbit coupling a gap in r²SCAN+rVV10 is usually too narrow, so it needn't be nearer the real one than the gap without."], "values": {"conductivity_W_per_m_K": 2.3, "conductivity_by_axis_W_per_m_K": {"a": 2.5, "b": 2.5, "c": 2.0}, "isotopically_pure_conductivity_W_per_m_K": 2.4, "conductivity_in_100_nm_grains_W_per_m_K": 1.8, "conductivity_by_axis_within_one_100_nm_grain_W_per_m_K": {"a": 1.9, "b": 1.9, "c": 1.5}, "frequency_below_which_heat_is_carried_in_100_nm_grains_cm-1": {"50%": 49, "90%": 83}, "percent_of_heat_by_the_lowest_three_branches_in_100_nm_grains": 75, "lattice_thermal_diffusivity_mm2_per_s": 1.9, "isochoric_heat_capacity_MJ_per_m3_K": 1.24, "heat_carriers": {"median_free_path_nm": 22, "median_speed_km_per_s": 1.7, "median_lifetime_ps": 13, "percent_of_heat_capacity_that_carries_half_the_heat": 2.9}, "frequency_below_which_heat_is_carried_cm-1": {"50%": 44, "90%": 78}, "percent_of_heat_by_frequency_cm-1": {"0 to 20": 15, "20 to 30": 11, "30 to 40": 17, "40 to 50": 18, "50 to 60": 15, "60 to 70": 9, "70 to 80": 6, "80 to 90": 4, "90 to 100": 2, "over 100": 3}, "percent_of_heat_by_branch": {"1": 32, "2": 25, "3": 22, "4": 7, "5": 7, "6": 2, "7 to 15": 5}, "modes_that_carry_the_most_heat": [{"branch": 3, "at": "q = (1/17, 0, 0)", "equivalent_wavevectors": 6, "frequency_cm-1": 18, "speed_km_per_s": 3.8, "lifetime_ps": 44, "percent_of_heat": 2.9}, {"branch": 2, "at": "q = (1/17, 0, 1/9)", "equivalent_wavevectors": 6, "frequency_cm-1": 14, "speed_km_per_s": 2.1, "lifetime_ps": 120, "percent_of_heat": 2.2}, {"branch": 1, "at": "q = (0, 1/17, 1/9)", "equivalent_wavevectors": 6, "frequency_cm-1": 14, "speed_km_per_s": 2.2, "lifetime_ps": 94, "percent_of_heat": 1.9}, {"branch": 1, "at": "q = (1/17, 0, 0)", "equivalent_wavevectors": 6, "frequency_cm-1": 10, "speed_km_per_s": 2.2, "lifetime_ps": 70, "percent_of_heat": 1.6}, {"branch": 1, "at": "q = (1/17, 0, 1/9)", "equivalent_wavevectors": 6, "frequency_cm-1": 12, "speed_km_per_s": 1.9, "lifetime_ps": 99, "percent_of_heat": 1.4}, {"branch": 3, "at": "q = (0, 0, 1/9)", "equivalent_wavevectors": 2, "frequency_cm-1": 17, "speed_km_per_s": 3.6, "lifetime_ps": 54, "percent_of_heat": 1.2}, {"branch": 3, "at": "q = (1/17, 1/17, 1/9)", "equivalent_wavevectors": 12, "frequency_cm-1": 35, "speed_km_per_s": 3.5, "lifetime_ps": 14, "percent_of_heat": 1.1}, {"branch": 3, "at": "q = (1/17, 1/17, 0)", "equivalent_wavevectors": 6, "frequency_cm-1": 30, "speed_km_per_s": 3.5, "lifetime_ps": 25, "percent_of_heat": 1.1}], "heat_capacity_weighted_anharmonic_linewidth_percent_of_frequency": 2.0, "cubic_forces_at_classical_thermal_displacements_percent_of_harmonic": 29, "four_phonon_percent_of_heat_carrying_phonons_scattering": 18, "tunnelling_percent_of_conductivity": 2}, "structure": {"cell": {"a": 4.817, "c": 8.196}, "sites": [["Ba", "1a", 0, 0, 0], ["Mg", "1b", "1/3", "2/3", 0.3712], ["Mg", "1c", "2/3", "1/3", 0.6168], ["Bi", "1b", "1/3", "2/3", 0.7319], ["Sb", "1c", "2/3", "1/3", 0.2647]], "relaxed_in": "r²SCAN+rVV10", "starting_structure": "a calculated one from the Open Quantum Materials Database"}, "ground_state": {"method": "r²SCAN+rVV10", "program": "dft", "energy_above_hull_meV_per_atom": 2, "magnetic_order": "none"}, "notes_on_the_results": {"notes": ["The conductivity would be 31% higher without four-phonon scattering, and 1% lower in the relaxation-time approximation.", "Our own correction for the longest sound waves, which phono3py's mesh samples poorly, gives 6% of the conductivity.", "The grains' walls are taken to scatter every phonon. The conductivity in grains includes 0.06 W/(m K) of tunnelling, which was calculated again with the walls' scattering added to the modes' widths. The values by axis within one grain include tunnelling.", "By the fitted force constants, the lowest optical mode at Γ is 62 cm⁻¹, moving the atoms mostly perpendicular to c, with 48% of its kinetic energy on Bi and 36% on Sb; and the lowest mode of the waves that double the cell, at A, is 37 cm⁻¹, moving the atoms mostly perpendicular to c, with 59% of its kinetic energy on Bi and 29% on Ba. Under 40 cm⁻¹ the fit can be off by tens of cm⁻¹, and can hide a weak instability. A mode can be low because its atoms are heavy, so these shares needn't show which atom is held most loosely.", "A separate calculation of its harmonic spectrum, by frozen waves, found no imaginary mode at its own wavevectors."]}, "run_times": {"this_property": ["Drawing of randomly displaced supercells: 1 s on 4 vCPUs (AMD EPYC).", "r²SCAN+rVV10 single point, 76 runs: from 7 s (30 atoms, 2×2×2 k-mesh) to 18 s (30 atoms, 18 k-points) on 16 vCPUs (AMD EPYC), summing to 14 min.", "r²SCAN+rVV10 single point, 94 runs: from 12 s (20 atoms, 2×2×2 k-mesh) to 31 s (25 atoms, 2×2×2 k-mesh) on 4 vCPUs (AMD EPYC), summing to 31 min.", "r²SCAN DFPT permittivity and Born charges with their ground state (5 atoms, 196 k-points, 405-point k-mesh for the density and further k-points of its own for the field's response): 33 s on 16 vCPUs (AMD EPYC).", "phono3py and FourPhonon, phonon Boltzmann transport with three-phonon scattering and randomly sampled four-phonon processes, after a fit of force constants to given forces (5 atoms, 2,601 three-phonon q-points): 2.3 min on 16 vCPUs (Intel Xeon).", "Together these used 6.4 vCPU-hours."]}}